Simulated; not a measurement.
{"formula": "Cr5N6", "space_group": "P6_3/mcm", "property": "optical response and colour of a metal", "method": {"name": "r²SCAN", "program": "dft", "known_error": "In our tests on 21 metals, its reflectance near 633 nm missed the measured one by 4 percentage points in the median, but by 19 to 28 in copper, TiN and AuAl₂, and in an earlier test by 38 in VN."}, "notes": ["The spectrum is that of independent particles, without local fields or spin–orbit coupling. The free electrons' damping isn't calculated, but taken as 0.1 eV. The transitions between bands are smeared by 0.1 eV, and their lifetimes, which would smooth peaks and dips, are left out.", "A reflectance is a flat surface's at normal incidence, and the colour is that of its mirror reflection in daylight. They and ε are means over polarisations. The film is free-standing and has that mean ε, and the sunlight is AM1.5G. The sphere is far smaller than the wavelength, and a value for a range is a mean over photon energy.", "These are the figures of the magnetic order that is given, and can change much with that order. The plasma energy and colour can be far off if the moments are false. Its magnetic order, with its orbitals, has less symmetry than the structure, and so adds to any difference between polarisations. Domains, or warmth, would average that part out.", "The remaining notes are on the crystal's structure and ground state.", "r²SCAN can give a metal moments that are too large, or that the real one lacks, and can choose the wrong order."], "caution": "Some of these results are doubtful; see the notes after them.", "values": {"unscreened_plasma_energy_of_free_electrons_eV": null, "polarisation_of_plasmon_and_onset": "none, as they are those of the mean ε", "lowest_plasmon_eV": null, "interband_onset_eV": null, "reflectance_percent": {"450 nm": 47, "550 nm": 49, "633 nm": 49, "650 nm": 49}, "permittivity_at_633_nm": {"ε1": 14, "ε2": 20}, "interband_ε2": {"0.5 eV": 4.2, "0.75 eV": 13, "1 eV": 12, "1.25 eV": 18, "1.5 eV": 21, "2 eV": 20, "3 eV": 13, "5 eV": 13}, "colour_CIELAB": {"L*": 75, "a*": -1, "b*": 2, "C*": 2}, "sunlight_absorbed_by_an_opaque_piece_percent": 51, "daylight_through_a_10_nm_film_percent": 22, "width_of_hyperbolic_range_eV": 0.0, "absorption_of_a_small_sphere_in_water_um2_per_um3": {"400 to 700 nm": 9.4, "700 to 1350 nm": 2.3}, "mean_interband_ε2_from_800_to_2500_nm": 14}, "structure": {"cell": {"a": 4.691, "c": 10.062}, "sites": [["Cr", "4d", "1/3", "2/3", 0], ["Cr", "6g", 0.3268, 0, 0.25], ["N", "12k", 0.3452, 0, 0.6318]], "relaxed_in": "r²SCAN", "starting_structure": "a calculated one from the Open Quantum Materials Database"}, "ground_state": {"method": "r²SCAN", "program": "dft", "energy_above_hull_meV_per_atom": 211, "magnetic_order": "ferrimagnetic", "kind_of_order_is_decided_in_this_method": false}, "notes_on_the_results": {"notes": ["In this method it is a semimetal, whose few free carriers depend on how the Fermi level is smeared. Their plasma energy comes out about 0.2 eV (0.2 across c and 0.1 along c), which is too rough to count as a value, and the plasmon gets none either.", "Up to 8 eV, the mean ε₂ of the transitions between bands has local peaks of 21 at 1.5 eV and 16 at 3.6 eV. It is already over 1 at 0.3 eV, the lowest energy that is looked at, so no onset is given.", "At 633 nm, by axis, ε is 13 + 26i across c and 17 + 9.3i along c. Depending on the polarisation, it reflects 53% across c and 41% along c, a contrast of 12 points.", "The absorption of a small sphere of it in water has no strong, clear peak between 0.5 and 5 eV, but rises to 38 μm² per μm³ by 5 eV. The sphere's plasmon needs ε₁ near −3.5 and a small ε₂.", "From 6.26 eV to 6.46 eV, ε₁ is negative for one polarisation and positive for another. But to count as hyperbolic it has to be larger in size than ε₂ in both, and no such range is 0.05 eV wide. Within that stretch it comes nearest at 6.36 eV, where ε is 0.13 + 8.1i across c and −2.4 + 9.6i along c.", "The remaining notes are on the crystal's structure and ground state.", "The ground state's bands, in r²SCAN, touch or overlap only slightly, and that functional can close a real gap."]}, "run_times": {"this_property": ["r²SCAN single point with independent-particle optics (22 atoms, 540 k-points, 218 bands, k·p interpolation between the k-points, spin-polarised): 3.5 min on 16 vCPUs (AMD EPYC)."]}}